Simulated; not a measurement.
{"formula": "Y3AuN", "space_group": "Cmcm", "property": "plasma frequency and Fermi velocity", "method": {"name": "r²SCAN", "program": "The DFT code and BoltzTraP2 26.3.1", "known_error": "In our tests on 28 metals, its plasma frequencies missed the measured ones by 13% in the median and were mostly too high, most of all in the magnets Fe and FeSn, at 1.7 and 2.6 times the measured."}, "notes": ["BoltzTraP2 interpolated the bands from 460 irreducible k-points. The sums over the Fermi surface are at 300 K, without spin–orbit coupling. The plasma frequency is Drude's, unscreened. All electrons are taken to have one mean free path λ, which isn't calculated. Correlations that make electrons heavier are left out.", "These are the figures of the magnetic order that is given, and can change much with that order.", "The remaining notes are on the crystal's structure and ground state.", "r²SCAN can give a metal moments that are too large, or that the real one lacks, and can choose the wrong order."], "values": {"plasma_frequency_eV": 2.23, "rms_fermi_velocity_1e5_m_per_s": 2.77, "resistivity_times_mean_free_path_1e-16_ohm_m2": 30.8, "lowest_plasma_frequency_eV": 0.94, "highest_plasma_frequency_eV": 2.83, "resistivity_times_mean_free_path_along_best_axis_1e-16_ohm_m2": 19.9, "resistivity_times_mean_free_path_along_worst_axis_1e-16_ohm_m2": 128, "spin_polarisation_of_current_percent": 9}, "structure": {"cell": {"a": 3.586, "b": 12.611, "c": 9.512}, "sites": [["Y", "4c", 0, 0.0581, 0.25], ["Y", "8f", 0, 0.3752, 0.0581], ["Au", "4c", 0, 0.7484, 0.25], ["N", "4a", 0, 0, 0]], "relaxed_in": "r²SCAN", "starting_structure": "a calculated one from the Alexandria database"}, "ground_state": {"method": "r²SCAN", "program": "dft", "energy_above_hull_meV_per_atom": 64, "magnetic_order": "ferromagnetic", "kind_of_order_is_decided_in_this_method": false}, "notes_on_the_results": {"notes": ["The plasma frequency is 2.83 eV along c, 2.46 along a and 0.94 along b, with a root mean square of 2.23.", "The resistivity times λ is 19.9 × 10⁻¹⁶ Ω m² along c, 25.6 along a and 128 along b, with a harmonic mean of 30.8.", "The mean plasma frequency is 1.65 eV for the majority spin and 1.50 eV for the minority spin, which add in squares. In these sums the two spins have 0.33 and 0.21 states per eV and atom, with root-mean-square velocities of 2.62 and 2.99 × 10⁵ m/s. With one relaxation time, the current's spin polarisation is 9%, in favour of the majority spin."]}, "run_times": {"this_property": ["r²SCAN single point with band energies, 5 runs (10 atoms, 432 k-points, spin-polarised): from 25 s (bands at 88 k-points) to 42 s (bands at 320 k-points) on 16 vCPUs (AMD EPYC), summing to 2.9 min.", "BoltzTraP2, band interpolation and Boltzmann transport, 3 runs (10 atoms): from 3 s (13 bands, 88 irreducible k-points) to 6 s (14 bands, 460 irreducible k-points) on 4 vCPUs (AMD EPYC), summing to 14 s.", "Together these used 48 vCPU-minutes."]}}